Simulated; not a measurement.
{"formula": "Zr2Ti2Zn", "space_group": "C2/c", "property": "orbital make-up of the electronic states", "method": {"name": "r²SCAN, with Löwdin's projections of the states", "program": "our DFT code", "known_error": "In our tests on 61 crystals, our DFT code and VASP agreed within 0.05 eV on a centre and 1 point on a share nine times in ten, but another choice of orbitals often changes a share by 10 to 60% of itself, and typically moves a centre by 0.1 eV, or by 0.3 for an early metal's d and 0.7 for a metal's p."}, "notes": ["Our DFT code projects the states on free atoms' orbitals, made orthogonal by Löwdin's method, and our own script averages over energy, so counts and shares are approximate.", "A shell's centre is the mean energy of the middle 80% of its filled states, over all its element's atoms, and its marks are the means around their 10% and 90% points. Its count includes its share of the bonds, so a formally empty shell has one too.", "In our tests against measurement (in arXiv:1505.05245 and arXiv:2007.11150), r²SCAN put the d states of Zn and Cd 1.6 to 3.2 eV too high.", "Energies are from the Fermi level, and states are counted down to −17 eV. A shell may have gaps between its marks, so its centre is a mean and needn't be a level. Weight in a distant band can pull a mark far out, and the centre too.", "Densities of states are of both spins, and are converged to about 5%, except beside narrow peaks and in dips. Those at the Fermi level are averaged over about 0.1 eV, so beside a steep edge they take in its tail.", "The rest of the states lies in shells that aren't named, such as most elements' outer s, or in no orbital, as between the atoms. Most metals' empty p shells aren't projected on, so their neighbours' counts and shares take in part of that weight.", "The remaining notes are on the crystal's structure and ground state.", "r²SCAN can give a metal moments that are too large, or that the real one lacks, and can choose the wrong order."], "values": {"filled_shells": {"Zr 4d": {"electrons_per_atom": 3.4, "centre_eV": -1.45, "lower_mark_eV": -3.3, "upper_mark_eV": -0.4}, "Ti 3d": {"electrons_per_atom": 2.9, "centre_eV": -1.19, "lower_mark_eV": -2.7, "upper_mark_eV": -0.3}, "Zn 3d": {"electrons_per_atom": 9.9, "centre_eV": -6.97, "lower_mark_eV": -7.0, "upper_mark_eV": -6.9}}, "states_at_the_fermi_level_per_eV_per_atom": 0.93, "mean_states_per_eV_per_atom_in_ranges_from_the_fermi_level": {"−1.5 to 0 eV": 1.18, "−0.3 to 0 eV": 0.86, "0 to 0.3 eV": 0.75, "0 to 1.5 eV": 0.99}, "shares_at_the_fermi_level_percent": {"Ti 3d": 46, "Zr 4d": 38, "the rest": 15}, "states_at_the_fermi_level_per_eV_per_atom_of_its_element": {"Zr 4d": 0.88, "Ti 3d": 1.08, "Zn 3d": 0.02}}, "structure": {"cell": {"a": 10.082, "b": 5.391, "c": 7.455, "beta": 111.06}, "sites": [["Zr", "8f", 0.2186, 0.1066, 0.166], ["Ti", "8f", 0.0746, 0.3211, 0.4398], ["Zn", "4e", 0, 0.8265, 0.25]], "relaxed_in": "r²SCAN", "starting_structure": "a calculated one from the Alexandria database"}, "ground_state": {"method": "r²SCAN", "program": "our DFT code", "energy_above_hull_meV_per_atom": 54, "magnetic_order": "antiferromagnetic"}, "notes_on_the_results": {"notes": ["Within 1.5 eV of the Fermi level the density of states, per eV and atom and averaged over about 0.1 eV, is highest (1.52) at −1.10 eV. It stays above half of that from −2.18 to +0.13 eV, which reaches beyond those 1.5 eV. Within 1.5 eV of the Fermi level it is lowest (0.68) at +0.25 eV."]}, "run_times": {"this_property": ["Our DFT code, r²SCAN single point with density of states (20 atoms, 140 k-points, 840-point k-mesh for the density of states, spin-polarised): 4.3 min on 16 vCPUs (AMD EPYC)."]}}